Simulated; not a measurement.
{"defect": "interstitial H", "place": "0.6 Å into the amorphous SiO₂ from interface 1, Si(001) under SiO₂", "stack": "SiO₂ on Si(001)", "series": ["interstitial H in a stack of SiO₂ on Si(001), by its depth at interface 1, Si(001) under SiO₂"], "model": "The clean cell has 258 atoms and is 12.2 × 12.2 Å in the plane. It repeats 18 Å of Si and 12 Å of amorphous SiO₂, with no vacuum. In the plane the Si has r²SCAN's lattice constant (a = 5.444 Å). The film is one small, fully bonded network of about 2.3 g/cm³, which stands in for the glass. The channel's atoms with one, two and three bonds to O number 2, 6 and 2 at interface 1, and 4, 5 and 2 at interface 2. The cell is one of 48 networks that were annealed by switching bonds under a model of springs, with six H atoms on chosen sorts of site. The learned potential PET-MAD relaxed the lowest, and r²SCAN chose among eight for a low energy, a clean gap, a small field in the channel and a usual density. The cell was aged until 47 anneals and pushes with PET-MAD proposed nothing that r²SCAN put 0.01 eV lower. r²SCAN then relaxed its atoms and its period. A real interface has many local structures, and this is only one.", "method": "Plane-wave PAW DFT in our DFT code, with waves that fade out about a cutoff of 510 eV and end at 561, the one k-point (¼, ¼, ¼) and 0.01 eV of Gaussian smearing. The meta-GGA r²SCAN and the screened hybrid HSE06 each relaxed all the atoms, at a fixed lattice. The learned potential PET-MAD, which knows no charge, relaxed 74 starts near this site and proposed 32 forms. Rough neutral single points, and then the relaxed states' orbitals, suggested which charges could be stable with the Fermi level between about -1.6 and 2.7 eV on HSE06's scale below. No charge past ±4 was tried, nor past ±2 in a cell that differs from the clean one only by an O atom or an added H. r²SCAN relaxed the likeliest forms, and some that were built by rule, with the charge +1, 0 or −1. In each charge that it held, it also relaxed any new form among the lowest two that another learned potential found from those forms and 32 or more distortions. That search had two rounds, whose starts and forms are counted together, repeats included. The second had more and other distortions, and handed up to twice as many forms to r²SCAN. HSE06 relaxed the lowest of them and further starts, with the charge +1, 0 or −1. Each charge's lowest state was then solved again, in every functional, with a free spin and a search for lower electronic states. A charge counts only if it stays at the defect. Its periodic images are removed by this study's own solution of Komsa and Pasquarello's model, with a Gaussian charge and a fitted dipole between layers of calculated permittivity, lined up at the far atoms. As a check, HSE06 relaxed each state again in a cell of twice the area, without that search. A layer's band edges are calculated apart, in the same functional on a k-mesh, and lined up by the potential at its inner atoms. They are the bulk material's, and lack a thin layer's confinement, though a monolayer's are those of the lone sheet. A crystal's have r²SCAN's shift from spin–orbit coupling, which nothing else has, and a glass's lie in the tails of its bands. No energy has vibrations or temperature.", "known_errors": "Against 10 measured levels of dangling bonds at Si and SiC under SiO₂, HSE06 was 0.58 eV off on average (28% of the gap). That failed our check, as it did no better between like cases than predicting no change. On Si its +1/0 levels were on average 0.31 eV too low (28%), and its 0/−1 levels 0.13 eV too high (12%). On SiC those of a C adatom over a second-layer C, which may not be the measured centre, were 2.01 eV too high (62%). Against 46 measured levels of main-group defects in bulk crystals, placed in the middle of such stacks' channels, HSE06 gave a value for 43, and was 0.13 eV off on average (7% of the gap). That missed our marks, but beat predicting no change between like cases. Against 24 measured levels of transition metals placed likewise, HSE06 was 0.18 eV off on average (13% of the gap). That passed our check. Against 9 measured levels in insulators, which are less surely assigned, HSE06 gave a value for 7, and was 0.54 eV off on average (8% of the insulator's calculated gap), mostly too low. That missed our marks, but beat predicting no change between like cases. Against 36 measured valence offsets at insulators, HSE06 was 0.73 eV off on average (36% of their size), mostly too low. That missed our marks, but beat predicting no change between like cases. HSE06's isotropic hyperfine couplings were a median of 22% from 9 measured ones. That missed our marks, but beat predicting no change between like cases. This stack's HSE06 barrier for holes from Si into amorphous SiO₂, as a mean over its interfaces, is 0.74 eV (17%) under the median of 4 laboratories' measurements. This stack's HSE06 barrier for electrons from the valence edge of Si into amorphous SiO₂, as a mean over its interfaces, is 0.49 eV (12%) under the median of 2 laboratories' measurements. A 4×4 k-mesh moved r²SCAN's formation energies of seven defects by up to 0.03 eV (about 1%) in a stack on Si that is 12 Å wide, and a Si vacancy's by 0.18 eV (about 5%) in one of 11 Å. The search for forms had one round unless the method says two, and it can miss a lower one, above all in a glass. After one round, a harder search put some charge over 0.1 eV lower in r²SCAN in 18 of 70 random defects, by 0.55 eV on average (19% of those formation energies) and up to 1.3. After two, a third round did so in 8 of 50 others, by 0.47 eV on average (23% of those formation energies) and up to 1.0. A state with fewer than two unpaired electrons had our DFT code's light search for lower electronic states, and its standard one lowered none of 180 such states. In 139 defects, VASP's r²SCAN levels on the same structures differed by 0.02 eV on average (0.8% of the first layer's HSE06 gap).", "notes": ["In charge −1 the atoms ended in different forms in HSE06 and r²SCAN, so part of their difference is one of structure.", "In HSE06's charge 0 the defect's rebonding has left Si120 short of a bond, about 5 Å away and 2.6 Å into the Si from interface 1, Si(001) under SiO₂. In charge 0 an unpaired electron is centred there. A carrier on such an atom counts as staying at the defect, but the place given and the model of the images don't follow it there. ", "The defect may have further levels in its own layer's wider gap, since a charge whose orbital lies in the bands of Si can't be kept on it here.", "In charge +1 it lies 1.5 Å into the Si from interface 1, Si(001) under SiO₂."], "conventions": "Edges, levels and orbitals count from each functional's own valence edge of Si, where that layer comes nearest to the defect. A formation energy has the Fermi level there, and exchanges atoms with H₂ molecules. Atoms keep their numbers in the clean stack. The near atoms' places count from the defect's centre, with z across the layers. Each is at its periodic image nearest that, so a bond may cross the cell's edge. An IAO charge is an atom's charge in our DFT code's intrinsic atomic orbitals. A distortion includes any shift of whole layers against each other, which so small a cell can exaggerate.", "band_edges_eV": {"HSE06": {"Si": {"valence": 0.0, "conduction": 1.13}, "amorphous SiO₂": {"valence": -3.61, "conduction": 3.86}}, "HISS": {"Si": {"valence": 0.0, "conduction": 1.41}, "amorphous SiO₂": {"valence": -4.11, "conduction": 4.44}}, "TASK": {"Si": {"valence": 0.0, "conduction": 1.0}, "amorphous SiO₂": {"valence": -3.4, "conduction": 5.09}}, "r²SCAN": {"Si": {"valence": 0.0, "conduction": 0.76}, "amorphous SiO₂": {"valence": -3.02, "conduction": 3.34}}, "G₀W₀ from HSE06, in the bulk crystal, on HSE06's scale, with no like correction to the defect's levels": {"known_error": "G₀W₀'s edges aren't shown to be better than the hybrids'. It has no vertex terms or vibrations, its gap of Si is 1.41 eV, or 26% over the 1.12 measured at room temperature, and a start from r²SCAN made seven crystals' gaps 6 to 15% narrower.", "Si": {"valence": -0.55, "conduction": 0.86}}}, "lowest held charges as the Fermi level rises through the gap of Si": {"HSE06": ["+1", "−1"], "HISS": ["+1", "−1"], "TASK": ["+1", "0", "−1"], "r²SCAN": ["+1", "0", "−1"]}, "charge_transition_levels": [{"charges": "+1/0", "eV": {"HSE06": 0.92, "HISS": 1.13, "TASK": 0.58, "r²SCAN": 0.6}, "against Si": {"in the gap": ["HSE06", "HISS", "TASK", "r²SCAN"]}, "in_HSE06": {"both_charges_can_be_the_lowest": false, "mass_weighted_distortion_angstrom_root_u": 8.3, "note": "The two charges differ in their bonds, so the distortion and any relaxation energy include that rebonding, which may have a barrier.", "from the edges of Si, eV": {"over_valence": 0.92, "under_conduction": 0.2}, "from the edges of amorphous SiO₂, eV": {"over_valence": 4.53, "under_conduction": 2.94}, "at the fixed atoms of charge 0": {"vertical_level_eV": 0.0, "relaxation_energy_eV": 0.93}, "eV in a cell of twice the area": 0.93}}, {"charges": "+1/−1", "eV": {"HSE06": 0.86, "HISS": 1.12, "TASK": 0.68, "r²SCAN": 0.6}, "against Si": {"in the gap": ["HSE06", "HISS", "TASK", "r²SCAN"]}, "in_HSE06": {"both_charges_can_be_the_lowest": true, "mass_weighted_distortion_angstrom_root_u": 6.9, "note": "The two charges differ in their bonds, so the distortion and any relaxation energy include that rebonding, which may have a barrier.", "from the edges of Si, eV": {"over_valence": 0.86, "under_conduction": 0.27}, "from the edges of amorphous SiO₂, eV": {"over_valence": 4.47, "under_conduction": 3.0}, "eV in a cell of twice the area": 0.86}}, {"charges": "0/−1", "eV": {"HSE06": 0.79, "HISS": 1.1, "TASK": 0.77, "r²SCAN": 0.61}, "against Si": {"in the gap": ["HSE06", "HISS", "TASK", "r²SCAN"]}, "in_HSE06": {"both_charges_can_be_the_lowest": false, "mass_weighted_distortion_angstrom_root_u": 7.8, "note": "The two charges differ in their bonds, so the distortion and any relaxation energy include that rebonding, which may have a barrier.", "from the edges of Si, eV": {"over_valence": 0.79, "under_conduction": 0.33}, "from the edges of amorphous SiO₂, eV": {"over_valence": 4.4, "under_conduction": 3.07}, "at the fixed atoms of charge 0": {"vertical_level_eV": 1.1, "relaxation_energy_eV": 0.31}, "eV in a cell of twice the area": 0.8}}], "U = E(q+1) + E(q−1) − 2E(q), in eV, by q": {"0": {"HSE06": -0.13, "HISS": -0.03, "TASK": 0.19, "r²SCAN": 0.01}}, "charge_states": [{"charge": "+1", "formation_energy_eV": {"HSE06": 0.4, "HISS": 0.21, "r²SCAN": 0.6}, "in_HSE06": {"net_spin_moment_mu_B": 0, "atoms": [{"atom": "H259", "bonds_angstrom": {"Si111": 1.587, "Si130": 1.663}, "bond_angles_degrees": [148.6], "iao_charge": -0.16}, {"atom": "Si111", "bonds_angstrom": {"H259": 1.587, "Si102": 2.332, "Si122": 2.335, "Si101": 2.352}, "bond_angles_degrees": [93.8, 108.0, 109.1, 109.6, 116.1, 117.6], "iao_charge": 0.12, "iao_charge_in_the_clean_stack": -0.18}, {"atom": "Si130", "bonds_angstrom": {"O181": 1.589, "O197": 1.599, "H259": 1.663, "Si120": 2.331}, "bond_angles_degrees": [97.3, 101.4, 105.0, 105.1, 118.7, 125.1], "iao_charge": 1.31, "iao_charge_in_the_clean_stack": 1.1}], "new_bonds_angstrom": {"Si111–H259": 1.59, "Si130–H259": 1.66}, "broken_bonds_angstrom": {"Si111–Si130": 3.13}, "largest_move_of_a_host_atom_angstrom": {"within 5 Å": 0.41, "beyond": 1.05}, "included_correction_for_periodic_images_eV": 0.07, "near_atoms_angstrom": {"O182": [1.65, 1.17, -1.24], "O197": [-1.67, -1.84, -0.04], "O181": [-2.14, 0.34, -1.24], "H259": [-0.39, -1.36, -2.07], "Si130": [-1.94, -1.22, -1.49], "O183": [2.43, -1.23, -0.44], "Si122": [2.28, -0.25, -1.74], "H139": [1.46, 1.35, 2.08], "H141": [1.24, -0.91, 2.98], "Si123": [1.14, 2.64, -1.75], "O256": [0.62, 3.33, -0.37], "Si111": [0.66, -1.05, -3.22], "Si158": [-1.15, -3.32, 0.37], "O225": [-0.21, -3.23, 1.65], "Si128": [-2.56, 1.83, -1.82], "O189": [-0.3, -3.82, -0.91], "O140": [1.17, -1.75, 3.43], "Si101": [-0.18, 0.73, -4.51], "Si120": [-3.17, -2.24, -3.19], "Si102": [1.13, -3.02, -4.38]}}, "change of HSE06's formation energy in a cell of twice the area, eV": 0.0, "higher_forms_without_the_electronic_search": {"r²SCAN": [{"eV_higher": 0.26, "net_spin_moment_mu_B": 0, "new_bonds_angstrom": {"O181–H259": 0.97}}, {"eV_higher": 0.31, "net_spin_moment_mu_B": 0, "new_bonds_angstrom": {"O197–H259": 0.97}}, {"eV_higher": 0.64, "net_spin_moment_mu_B": 0, "new_bonds_angstrom": {"Si130–H259": 1.48}, "broken_bonds_angstrom": {"Si120–Si130": 3.61}}, {"eV_higher": 0.7, "net_spin_moment_mu_B": 0, "new_bonds_angstrom": {"O255–H259": 0.98}}]}}, {"charge": "0", "formation_energy_eV": {"HSE06": 1.32, "HISS": 1.34, "r²SCAN": 1.2}, "in_HSE06": {"net_spin_moment_mu_B": 1, "atoms": [{"atom": "H259", "bonds_angstrom": {"Si130": 1.477}, "iao_charge": -0.15}, {"atom": "Si120", "bonds_angstrom": {"Si126": 2.299, "Si109": 2.321, "Si107": 2.325}, "bond_angles_degrees": [102.6, 108.6, 117.4], "iao_charge": -0.12, "iao_charge_in_the_clean_stack": -0.2}, {"atom": "Si130", "bonds_angstrom": {"H259": 1.477, "O197": 1.618, "O181": 1.619, "Si111": 2.437}, "bond_angles_degrees": [103.3, 104.1, 106.9, 108.1, 114.0, 119.9], "iao_charge": 1.17, "iao_charge_in_the_clean_stack": 1.1}], "new_bonds_angstrom": {"Si130–H259": 1.48}, "broken_bonds_angstrom": {"Si120–Si130": 3.54}, "largest_move_of_a_host_atom_angstrom": {"within 5 Å": 1.13, "beyond": 0.1}, "hirshfeld_spins": {"Si120": 0.48}, "hyperfine_couplings_MHz": [{"atom": "Si120", "isotope": "Si-29", "isotropic": -257.4, "principal_values": [-383.8, -194.4, -194.0]}, {"atom": "Si98", "isotope": "Si-29", "isotropic": -31.8, "principal_values": [-43.1, -26.7, -25.5]}, {"atom": "Si130", "isotope": "Si-29", "isotropic": -21.1, "principal_values": [-26.5, -18.4, -18.3]}, {"atom": "Si126", "isotope": "Si-29", "isotropic": 20.7, "principal_values": [13.9, 23.2, 25.1]}], "localised_orbitals": [{"eV": 1.15, "spin": "down", "filling": 0.0, "share_on_the_near_atoms": 0.63, "largest_shares": {"Si120": 0.36}}], "included_correction_for_periodic_images_eV": 0.0, "near_atoms_angstrom": {"H259": [0.0, 0.0, 0.0], "Si130": [-0.98, -0.63, -0.9], "O197": [-1.65, -1.86, -0.09], "O181": [-2.2, 0.41, -1.13], "O182": [1.79, 1.21, -1.3], "O183": [2.48, -1.22, -0.45], "H139": [1.47, 1.34, 2.06], "Si122": [2.22, -0.29, -1.79], "Si111": [0.32, -1.09, -2.91], "O256": [0.64, 3.28, -0.38], "Si123": [1.16, 2.64, -1.78], "H141": [1.75, -1.78, 2.47], "Si158": [-1.2, -3.34, 0.29], "Si128": [-2.57, 1.85, -1.81], "O140": [1.04, -1.63, 3.1], "O225": [-0.31, -3.38, 1.63], "O189": [-0.29, -3.86, -0.94], "Si120": [-3.08, -2.29, -3.22], "Si107": [-3.81, -0.45, -4.44], "Si126": [-4.82, -3.05, -1.92], "Si109": [-2.48, -4.19, -4.42]}}, "change of HSE06's formation energy in a cell of twice the area, eV": 0.0, "higher_forms_without_the_electronic_search": {"HSE06": [{"eV_higher": 0.19, "net_spin_moment_mu_B": 1, "new_bonds_angstrom": {"Si130–H259": 1.49}, "broken_bonds_angstrom": {"Si111–Si130": 3.22}}], "r²SCAN": [{"eV_higher": 0.2, "net_spin_moment_mu_B": 1, "new_bonds_angstrom": {"Si130–H259": 1.5}, "broken_bonds_angstrom": {"Si111–Si130": 3.24}}, {"eV_higher": 0.24, "net_spin_moment_mu_B": 1, "new_bonds_angstrom": {"Si130–H259": 1.47}, "broken_bonds_angstrom": {"Si111–Si130": 3.5}}, {"eV_higher": 0.86, "net_spin_moment_mu_B": 1, "new_bonds_angstrom": {"O181–H259": 0.96}, "broken_bonds_angstrom": {"Si130–O181": 3.33}}, {"eV_higher": 1.07, "net_spin_moment_mu_B": 1}]}}, {"charge": "−1", "formation_energy_eV": {"HSE06": 2.12, "HISS": 2.44, "r²SCAN": 1.81}, "in_HSE06": {"net_spin_moment_mu_B": 0, "atoms": [{"atom": "H259", "bonds_angstrom": {"Si128": 1.487}, "iao_charge": -0.12}], "new_bonds_angstrom": {"Si128–H259": 1.49}, "largest_move_of_a_host_atom_angstrom": {"within 5 Å": 1.66, "beyond": 0.06}, "included_correction_for_periodic_images_eV": 0.05, "near_atoms_angstrom": {"O197": [-1.49, -1.78, -0.21], "O182": [1.69, 1.15, -1.25], "Si130": [-1.6, -1.13, -1.72], "O181": [-2.11, 0.35, -1.5], "O183": [2.44, -1.25, -0.42], "Si122": [2.18, -0.32, -1.76], "H139": [1.47, 1.35, 2.06], "Si111": [0.4, -1.13, -3.01], "Si123": [1.12, 2.6, -1.77], "O256": [0.66, 3.27, -0.36], "H141": [1.74, -1.67, 2.5], "Si158": [-1.14, -3.27, 0.25], "H259": [-2.71, 2.27, -0.26], "O225": [-0.26, -3.28, 1.59], "O140": [1.06, -1.59, 3.17], "Si128": [-2.63, 2.03, -1.72], "O189": [-0.27, -3.89, -0.96]}}, "change of HSE06's formation energy in a cell of twice the area, eV": 0.01, "higher_forms_without_the_electronic_search": {"HSE06": [{"eV_higher": 0.04, "net_spin_moment_mu_B": 0, "new_bonds_angstrom": {"Si130–H259": 1.48}, "broken_bonds_angstrom": {"Si120–Si130": 3.32}}], "r²SCAN": [{"eV_higher": 0.09, "net_spin_moment_mu_B": 0, "new_bonds_angstrom": {"O140–Si149": 1.82, "H141–H259": 0.74}, "broken_bonds_angstrom": {"O140–H141": 2.48}}, {"eV_higher": 0.31, "net_spin_moment_mu_B": 0, "new_bonds_angstrom": {"Si130–H259": 1.48}, "broken_bonds_angstrom": {"Si111–Si130": 3.2}}, {"eV_higher": 0.55, "net_spin_moment_mu_B": 0, "new_bonds_angstrom": {"Si172–H259": 1.54}}, {"eV_higher": 0.83, "net_spin_moment_mu_B": 0, "new_bonds_angstrom": {"Si158–H259": 1.51}}, {"eV_higher": 0.87, "net_spin_moment_mu_B": 0, "new_bonds_angstrom": {"O181–H259": 0.96}, "broken_bonds_angstrom": {"Si130–O181": 3.23}}, {"eV_higher": 0.98, "net_spin_moment_mu_B": 0, "new_bonds_angstrom": {"Si130–O189": 1.89, "Si158–H259": 1.47}, "broken_bonds_angstrom": {"Si158–O189": 2.78}}]}}], "agreement_of_the_functionals": {"formation_energies_of_one_sign": "3 of 3"}, "run_times": ["r²SCAN relaxation in our DFT code, 36 runs (258 to 259 atoms): 66 to 1,381 s each on 16 vCPUs (AMD EPYC, AMD EPYC 9755, Intel Xeon, Intel Xeon 6975P-C, Intel Xeon Platinum 8375C, Intel Xeon Platinum 8488C).", "search of the defect's forms with the learned potential PET-MAD, 2 runs (259 atoms): 452 to 631 s each on 16 vCPUs (AMD EPYC).", "r²SCAN single point with a search for lower states in our DFT code, 5 runs (258 to 259 atoms): 119 to 361 s each on 16 vCPUs (AMD EPYC, Intel Xeon).", "r²SCAN rough single points on the proposed forms in our DFT code, 8 runs (259 atoms): 71 to 269 s each on 16 vCPUs (AMD EPYC, AMD EPYC 9755, Intel Xeon).", "relaxations with a learned potential, and not DFT, 6 runs (259 atoms): 6 to 17 s each on one shared H100.", "HSE06 relaxation in our DFT code, 4 runs (258 to 517 atoms): 20 to 70 s each on one H100.", "HSE06 single point with a search for lower states in our DFT code (258 atoms): 34 s on one H200.", "HSE06 relaxation in our DFT code, 5 runs (259 atoms): 326 to 2,126 s each on 16 vCPUs (AMD EPYC, Intel Xeon).", "HSE06 single point with a search for lower states in our DFT code, 5 runs (259 atoms): 574 to 1,872 s each on 32 vCPUs (AMD EPYC, Intel Xeon).", "HISS single point with a search for lower states in our DFT code, 3 runs (259 atoms): 638 to 759 s each on 32 vCPUs (AMD EPYC, Intel Xeon).", "HISS single point with a search for lower states in our DFT code (258 atoms): 60 s on one H200.", "TASK single point with a search for lower states in our DFT code, 4 runs (258 to 259 atoms): 103 to 259 s each on 16 vCPUs (AMD EPYC, Intel Xeon).", "HSE06 relaxation in our DFT code (516 atoms): 35 s on one H200."]}